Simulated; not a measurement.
{"formula": "LaIrAl4", "space_group": "Pmma", "property": "Mössbauer parameters", "of": {"nucleus": "193Ir"}, "method": {"name": "r²SCAN", "program": "dft", "known_error": "These runs use's own PAW data, which differ from the ground state's."}, "notes": ["Spin–orbit coupling is left out, which can move the gradients at and beside Ir. In our tests it moved some heavy elements' by next to nothing, and Bi's in Bi₂Se₃ by over half."], "structure": {"cell": {"a": 7.788, "b": 4.169, "c": 7.109}, "sites": [["La", "2e", 0.25, 0, 0.3781], ["Ir", "2e", 0.25, 0, 0.8077], ["Al", "2a", 0, 0, 0], ["Al", "2f", 0.25, 0.5, 0.0419], ["Al", "4j", 0.0674, 0.5, 0.7037]], "relaxed_in": "r²SCAN", "starting_structure": "a calculated one from the Open Quantum Materials Database"}, "values": {"sites": {"Ir": {"isomer_shift_mm_per_s": 0.72, "quadrupole_splitting_mm_per_s": -1.77, "Vzz_1e21_V_per_m2": -11.5, "asymmetry": 0.07, "Vzz_axis": "along b"}}}, "ground_state": {"method": "r²SCAN", "program": "dft", "energy_above_hull_meV_per_atom": 44, "magnetic_order": "none"}, "notes_on_the_results": {"notes": ["The parameters are for atoms at rest. Velocities are for the γ ray of 73 keV. The splitting has the sign of eQVzz, for the ground level's tabulated quadrupole moment Q of +751 mb (Stone, IAEA, INDC(NDS)-0833, 2021).", "By Löwdin's projections in the DFT code, Ir's d orbitals hold 8.16 electrons, and dxy + dx²−y² − (dxz + dyz)/2 − dz² is +0.02, with z along the axis of Vzz. These counts move charge from anions to cations, so they compare only between sites with like neighbours, and to about 0.03 electron. A positive imbalance makes Vzz more positive, but uneven p orbitals, which aren't counted, often outweigh it.", "The isomer shift is against Ir metal, from the density at the nucleus by a straight line that is fitted to the measured shifts of 7 sites. So few sites make the known error itself unsure, and five of them are complex ions, which we calculated in salts of our own choice."]}, "run_times": {"this_property": ["r²SCAN single point with electric field gradients (12 atoms, 792 k-points): 1.7 min on 4 vCPUs (Intel Xeon).", "r²SCAN single point with electric field gradients on a coarser k-mesh as a check (12 atoms, 400 k-points): 21 s on 4 vCPUs (Intel Xeon).", "r²SCAN single point (12 atoms, 400 k-points): 5 s on 16 vCPUs (AMD EPYC).", "Together these used 9.4 vCPU-minutes."]}}